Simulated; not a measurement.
{"material": "amorphous In₃₈Sn₃₆Zn₂₆ oxide", "nominal_atomic_percent": {"In": 14.9, "O": 60.78, "Sn": 14.12, "Zn": 10.2}, "how_its_cells_were_made": "The learned potential PET-MAD-S 1.6 cooled 6 melts of about 99 atoms (starting temperature 3400 to 3900 K) at 75 to 86 K/ps, with its pressure corrected to DFT's, to 45% of their starting temperature, and then to 300 K in a few ps. VASP, in r²SCAN+rVV10 without spin, then relaxed each glass's atoms and volume at 0 K. Springs kept the hot anions from pairing. So fast a quench leaves more disorder than a real glass has, and the composition may really crystallise or unmix.", "cells": 6, "density": {"method": "The volume that VASP's r²SCAN+rVV10 gave after the learned potential's quench.", "known_error": "It was 4% from the measured density (root mean square) in 45 oxide glasses and dense films.", "g_per_cm3": 6.51}, "thermal_conductivity": {"method": "Calculated by the harmonic theory of Allen and Feldman, in r²SCAN+rVV10 without spin, by our plane-wave PAW DFT code. That relaxed each cell's atoms again at its volume, to 0.003 eV/Å, and found its force constants by perturbation theory, at 500 eV and Γ. They were interpolated to 4×4×4 wavevectors, with the long-ranged forces of the Born charges. A mode's diffusivity sums its couplings to the others by the heat flux, and we gave that sum's delta function a Gaussian's standard deviation of 0.97 to 1.1 meV, which is four spacings of the lower half of the modes. The modes have Bose–Einstein statistics, and the structure is frozen at every temperature. Anharmonicity, the long free paths of sound waves, any electrons' heat and a film's interfaces are left out.", "known_error": "It usually reads low, and it failed its check on films. For about 55 bulk oxide glasses at room temperature, it gave a median 0.8 of the measured value, and 0.65 to 1.1 for eight in ten. About a quarter of those were measured as diffusivities, which we multiplied by our own heat capacities. For 19 oxide and nitride films the median was 0.8 too, but that range was 0.5 to 1.6, and it predicted the changes between one laboratory's films no better than assuming none. In–Zn and In–Ga–Zn oxides read 0.45 to 0.75, and no oxide of Hf or Zr could be checked. Other temperatures are nearly unchecked, and the cold values can be much lower still, as Si₃N₄'s was at 100 K.", "numerical_tests": "In tests on three to fourteen oxide cells each, other k-points, a higher cutoff or HSE06 moved the value at 300 K by under 2%. Twice the atoms moved Al₂O₃'s by 2%, and SiO₂'s by −1 ± 8%. VASP's force constants, with our own sum, agreed within 3% in two cells.", "at_300_k_w_per_m_k": 0.792, "its_standard_error_over_the_cells": 0.01, "by_cell_at_300_k_w_per_m_k": {"1": 0.844, "2": 0.765, "3": 0.805, "4": 0.802, "5": 0.748, "6": 0.787}, "thermal_diffusivity_at_300_k_mm2_per_s": 0.314, "by_temperature_w_per_m_k": {"100 K": 0.442, "150 K": 0.582, "200 K": 0.679, "250 K": 0.745, "300 K": 0.792, "400 K": 0.848, "500 K": 0.878, "600 K": 0.896}}, "minimum_thermal_conductivity": {"method": "Cahill and Pohl's formula, for comparison, with the speeds of sound from Voigt's averages of VASP's r²SCAN+rVV10 elastic constants. For those a learned potential proposed how the ions follow a strain.", "known_error": "For about 75 oxides and nitrides, the value at 300 K was a median 1.0 times the measured one, and 0.7 to 1.6 for eight in ten. Such cells' Young's moduli average about a fifth under the measured ones, so the speeds are probably a tenth low.", "longitudinal_and_transverse_speeds_km_per_s": [5.02, 2.53], "at_300_k_w_per_m_k": 0.92, "at_high_temperature_w_per_m_k": 1.0}, "thermodynamics": {"method": "Our harmonic sums over the same r²SCAN+rVV10 modes of our DFT code, at constant volume.", "known_error": "They weren't checked against measurements. They leave out anharmonicity, expansion, the glass transition and the configurational entropy.", "heat_capacity_j_per_g_k": {"100 K": 0.174, "150 K": 0.252, "200 K": 0.312, "250 K": 0.356, "300 K": 0.388, "400 K": 0.427, "500 K": 0.449, "600 K": 0.463}, "vibrational_entropy_at_300_k_j_per_k_and_mole_of_atoms": 21.7, "zero_point_energy_mev_per_atom": 62.9}, "vibrations": {"method": "Our sums over the same harmonic r²SCAN+rVV10 modes and Allen–Feldman diffusivities of our DFT code, with the cells pooled. A participation ratio is 1 where all atoms share a mode's energy equally.", "known_error": "They weren't checked against measurements. In four cells of various glasses, VASP's wavenumbers agreed within about 5 cm⁻¹ (root mean square). So small a cell describes the lowest band poorly, and overstates a localised mode's participation ratio.", "columns": ["per cent of the modes", "their mean diffusivity in mm²/s", "per cent of the conductivity at 300 K", "their mean participation ratio at Γ", "per cent of the infrared intensity at Γ, by the Born charges of every cell"], "by_wavenumber_per_cm": {"0 to 50": [2.0, 0.774, 6.2, 0.18, 0.4], "50 to 100": [9.0, 0.459, 16.7, 0.28, 1.4], "100 to 150": [12.0, 0.403, 19.1, 0.32, 2.5], "150 to 200": [10.1, 0.371, 14.5, 0.38, 4.8], "200 to 250": [9.0, 0.304, 10.1, 0.39, 5.8], "250 to 300": [7.4, 0.217, 5.7, 0.37, 6.7], "300 to 350": [6.0, 0.193, 3.9, 0.27, 10.4], "350 to 400": [6.0, 0.213, 4.0, 0.23, 12.4], "400 to 450": [6.1, 0.239, 4.3, 0.25, 15.3], "450 to 500": [6.5, 0.263, 4.6, 0.27, 13.0], "500 to 550": [6.5, 0.264, 4.2, 0.27, 10.1], "550 to 600": [5.9, 0.232, 3.1, 0.24, 6.4], "600 to 650": [5.2, 0.187, 2.0, 0.19, 4.5], "650 to 700": [4.8, 0.134, 1.2, 0.14, 3.6], "700 to 750": [2.8, 0.069, 0.3, 0.07, 2.1], "750 to 800": [0.7, 0.027, 0.0, 0.03, 0.6]}}, "dielectric_response": {"method": "Perturbation theory in r²SCAN+rVV10 by our DFT code, on a shifted 2×2×2 mesh, with the ions' part from the harmonic modes at Γ. One soft mode can dominate that part in a cell, so these are medians over every cell.", "known_error": "These weren't themselves checked against measurements. In 356 oxide cells both constants were a median 2% above those of a method in VASP, whose static constant erred by about 25% against measured oxides. That one was 1.6 to 1.8 times too high for five of nine films with much La or Zr, and only 0.4 to 0.6 of the four highest measured constants, those of Nb₂O₅, SrTa₂O₆, LaLuO₃ and a bismuth borate.", "electronic_dielectric_constant": 4.35, "static_dielectric_constant": 16.4, "mean_born_charges_e": {"In": 3.29, "O": -2.1, "Sn": 4.01, "Zn": 2.18}}, "run_times": ["r²SCAN+rVV10 relaxation, perturbation theory with a field and Allen–Feldman sums in our DFT code, 6 runs (97 to 102 atoms): 527 to 937 s each on 16 vCPUs (AMD EPYC, Intel Xeon)."]}